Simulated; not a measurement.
{"material": "amorphous Al₀.₆P₀.₄O₁.₁₆N₀.₅ on GaN", "family": "amorphous insulators on GaN and silicon carbide", "design": {"channel": "GaN", "host": "Al", "guest": "P", "share": 0.4, "nitrogen": 0.3}, "what": "one periodic stack of amorphous Al₀.₆P₀.₄O₁.₁₆N₀.₅ and GaN(0001), with two interfaces", "formula": "Al29Ga120H18N146O61P19", "method": "Quenched from the melt with the learned potential PET-MAD, and partly relaxed in r²SCAN with the channel's inner planes held. The barriers use this stack's line-up, HSE06 edges for the channel, and dielectric-dependent PBE0 edges for the vibrating glass. The channel is two mirrored halves, whose backs are capped with hydrogen and face each other across a gap.", "check_against_measurements": {"summary": "Barriers for holes were compared with 18 photoemission values from three groups, mostly of simple oxides on GaN. A change of insulator within one group's values was 0.63 eV off, against 1.03 eV for predicting no change, but among the metal oxides alone it was hardly better than predicting no change. Barriers for electrons failed the same check (1.6 eV off, no better than no change), and oxynitrides, the interface's own dipole and the other properties are unchecked.", "properties": {"barrier for holes": {"bar": "missed, with an error in a change of 0.63 eV, where 0.5 was allowed and predicting no change gives 1.03", "least_change_taken_as_resolved": "0.65 eV"}}, "failed": {"barrier for electrons": "an error in a change of 1.63 eV, against a bar of 0.50 and 1.60 for predicting no change"}}, "known_limit": "Against 12 measured cases on GaN and SiC, ten of this method's conduction edges were within about 0.8 eV, as often high as low. MgO's was about 3 eV too low, and that of an oxide of Al and Ti 1.5 eV too high. So a change in the barrier for electrons between insulators was no better than predicting none.", "caveats": ["By our own rule, a cell is partly crystallised if its cations' strongest Bragg peak is over half a perfect crystal's. Glassy ones have 0.15 to 0.4 of it, and some lie between.", "The hybrid's gaps of these glasses can miss those of real films by about 2 eV either way. Silica's is 9.9 eV against a measured 8.9 (Afanas'ev and Stesmans, 2000), and MgO's barriers on GaN are 2.3 eV for holes and 0.1 for electrons, against a measured 1.2 and 2.8 (Supardan and colleagues, 2019)."], "against_photoemission": "This very pair wasn't compared. In the check's Al₂O₃ on GaN, the insulator's conduction edge over the channel's valence edge is 0.13 eV above the median of 3 series of measurements (whose values span 0.8 eV), and the barrier for holes is within 0.1 eV of the median of 2 series of measurements (whose values span 0.8 eV). In the check's Al₀.₆₄Ti₀.₃₆O₁.₆₈ on GaN, the insulator's conduction edge over the channel's valence edge is 1.55 eV above one group's measured value, and the barrier for holes is 0.66 eV above one group's measured value. Nitrogen moves the valence edge, and this design may miss by another amount.", "quench_ps": 13.8, "partly_crystallised": false, "strongest_bragg_peak_of_the_cations": 0.21, "barriers_ev": {"electrons": 3.483, "holes": 0.11}, "r2scan_gap_at_one_k_point_ev": 0.942, "largest_force_left_ev_angstrom": 0.052, "structure_from_learned_potential": {"lattice_angstrom": [[9.567, 5.524, 0.0], [-9.567, 5.524, 0.0], [0.0, 0.0, 47.416]], "sites_fractional": [["Ga", 0.9942, 0.508, 0.5953], ["Ga", 0.1784, 0.8381, 0.5916], ["Ga", 0.0097, 0.0048, 0.5871], ["Ga", 0.168, 0.3387, 0.5874], ["Ga", 0.3237, 0.6566, 0.593], ["Ga", 0.3427, 0.1764, 0.5901], ["Ga", 0.5065, 0.5098, 0.592], ["Ga", 0.6683, 0.8376, 0.5926], ["Ga", 0.4997, 0.0053, 0.5943], ["Ga", 0.6763, 0.3443, 0.5867], ["Ga", 0.8369, 0.6835, 0.5912], ["Ga", 0.8403, 0.1698, 0.5952], ["N", 0.1638, 0.6659, 0.5787], ["N", 0.3389, 0.0064, 0.578], ["N", 0.1726, 0.1738, 0.5762], ["N", 0.3375, 0.503, 0.577], ["N", 0.4947, 0.8329, 0.5814], ["N", 0.5095, 0.3443, 0.5776], ["N", 0.6704, 0.6774, 0.5771], ["N", 0.8384, 0.0049, 0.5787], ["N", 0.6706, 0.1702, 0.5806], ["N", 0.8349, 0.5143, 0.5769], ["N", 0.0121, 0.8385, 0.577], ["N", 0.9976, 0.3398, 0.5794], ["Ga", 0.1657, 0.6657, 0.5375], ["Ga", 0.3337, 0.0002, 0.5369], ["Ga", 0.1677, 0.1676, 0.5356], ["Ga", 0.3348, 0.5014, 0.5364], ["Ga", 0.4986, 0.8325, 0.5383], ["Ga", 0.5008, 0.3354, 0.5363], ["Ga", 0.6674, 0.6681, 0.5367], ["Ga", 0.8332, 0.0006, 0.5371], ["Ga", 0.667, 0.1657, 0.5374], ["Ga", 0.8352, 0.5031, 0.5363], ["Ga", 0.0017, 0.8327, 0.5362], ["Ga", 0.9982, 0.3344, 0.5377], ["N", 0.0, 0.5, 0.5235], ["N", 0.1667, 0.8333, 0.5235], ["N", 0.0, 0.0, 0.5235], ["N", 0.1667, 0.3333, 0.5235], ["N", 0.3333, 0.6667, 0.5235], ["N", 0.3333, 0.1667, 0.5235], ["N", 0.5, 0.5, 0.5235], ["N", 0.6667, 0.8333, 0.5235], ["N", 0.5, 0.0, 0.5235], ["N", 0.6667, 0.3333, 0.5235], ["N", 0.8333, 0.6667, 0.5235], ["N", 0.8333, 0.1667, 0.5235], ["Ga", 0.0, 0.5, 0.4822], ["Ga", 0.1667, 0.8333, 0.4822], ["Ga", 0.0, 0.0, 0.4822], ["Ga", 0.1667, 0.3333, 0.4822], ["Ga", 0.3333, 0.6667, 0.4822], ["Ga", 0.3333, 0.1667, 0.4822], ["Ga", 0.5, 0.5, 0.4822], ["Ga", 0.6667, 0.8333, 0.4822], ["Ga", 0.5, 0.0, 0.4822], ["Ga", 0.6667, 0.3333, 0.4822], ["Ga", 0.8333, 0.6667, 0.4822], ["Ga", 0.8333, 0.1667, 0.4822], ["N", 0.1667, 0.6667, 0.4687], ["N", 0.3333, 1.0, 0.4687], ["N", 0.1667, 0.1667, 0.4687], ["N", 0.3333, 0.5, 0.4687], ["N", 0.5, 0.8333, 0.4687], ["N", 0.5, 0.3333, 0.4687], ["N", 0.6667, 0.6667, 0.4687], ["N", 0.8333, 1.0, 0.4687], ["N", 0.6667, 0.1667, 0.4687], ["N", 0.8333, 0.5, 0.4687], ["N", 0.0, 0.8333, 0.4687], ["N", 1.0, 0.3333, 0.4687], ["Ga", 0.1667, 0.6667, 0.4274], ["Ga", 0.3333, 1.0, 0.4274], ["Ga", 0.1667, 0.1667, 0.4274], ["Ga", 0.3333, 0.5, 0.4274], ["Ga", 0.5, 0.8333, 0.4274], ["Ga", 0.5, 0.3333, 0.4274], ["Ga", 0.6667, 0.6667, 0.4274], ["Ga", 0.8333, 1.0, 0.4274], ["Ga", 0.6667, 0.1667, 0.4274], ["Ga", 0.8333, 0.5, 0.4274], ["Ga", 0.0, 0.8333, 0.4274], ["Ga", 1.0, 0.3333, 0.4274], ["N", 0.0, 0.5, 0.4139], ["N", 0.1667, 0.8333, 0.4139], ["N", 0.0, 0.0, 0.4139], ["N", 0.1667, 0.3333, 0.4139], ["N", 0.3333, 0.6667, 0.4139], ["N", 0.3333, 0.1667, 0.4139], ["N", 0.5, 0.5, 0.4139], ["N", 0.6667, 0.8333, 0.4139], ["N", 0.5, 0.0, 0.4139], ["N", 0.6667, 0.3333, 0.4139], ["N", 0.8333, 0.6667, 0.4139], ["N", 0.8333, 0.1667, 0.4139], ["Ga", 0.0, 0.5, 0.3726], ["Ga", 0.1667, 0.8333, 0.3726], ["Ga", 0.0, 0.0, 0.3726], ["Ga", 0.1667, 0.3333, 0.3726], ["Ga", 0.3333, 0.6667, 0.3726], ["Ga", 0.3333, 0.1667, 0.3726], ["Ga", 0.5, 0.5, 0.3726], ["Ga", 0.6667, 0.8333, 0.3726], ["Ga", 0.5, 0.0, 0.3726], ["Ga", 0.6667, 0.3333, 0.3726], ["Ga", 0.8333, 0.6667, 0.3726], ["Ga", 0.8333, 0.1667, 0.3726], ["N", 0.1667, 0.6667, 0.3591], ["N", 0.3333, 1.0, 0.3591], ["N", 0.1667, 0.1667, 0.3591], ["N", 0.3333, 0.5, 0.3591], ["N", 0.5, 0.8333, 0.3591], ["N", 0.5, 0.3333, 0.3591], ["N", 0.6667, 0.6667, 0.3591], ["N", 0.8333, 1.0, 0.3591], ["N", 0.6667, 0.1667, 0.3591], ["N", 0.8333, 0.5, 0.3591], ["N", 0.0, 0.8333, 0.3591], ["N", 1.0, 0.3333, 0.3591], ["H", 0.3333, 1.0, 0.3376], ["H", 0.1667, 0.1667, 0.3376], ["H", 0.3333, 0.5, 0.3376], ["H", 0.5, 0.8333, 0.3376], ["H", 0.6667, 0.6667, 0.3376], ["H", 0.6667, 0.1667, 0.3376], ["H", 0.8333, 0.5, 0.3376], ["H", 0.0, 0.8333, 0.3376], ["H", 1.0, 0.3333, 0.3376], ["Ga", 0.0037, 0.5085, 0.9976], ["Ga", 0.1773, 0.8362, 0.0009], ["Ga", 0.9978, 0.0011, 0.9997], ["Ga", 0.1621, 0.3295, 0.0003], ["Ga", 0.328, 0.6625, 0.9973], ["Ga", 0.3444, 0.1604, 0.9973], ["Ga", 0.4954, 0.5007, 0.001], ["Ga", 0.6714, 0.8315, 0.0011], ["Ga", 0.5105, 0.9966, 0.0033], ["Ga", 0.6662, 0.3377, 0.0012], ["Ga", 0.8328, 0.668, 0.0053], ["Ga", 0.8359, 0.1694, 0.0009], ["N", 0.1694, 0.6673, 0.0142], ["N", 0.3429, 0.0021, 0.015], ["N", 0.1741, 0.1643, 0.0114], ["N", 0.327, 0.4966, 0.0132], ["N", 0.4999, 0.8227, 0.0137], ["N", 0.4958, 0.3331, 0.013], ["N", 0.6641, 0.6605, 0.0153], ["N", 0.8354, 0.0033, 0.0149], ["N", 0.6713, 0.1726, 0.0138], ["N", 0.8346, 0.5014, 0.0135], ["N", 0.0037, 0.8357, 0.0117], ["N", 0.9993, 0.3386, 0.0131], ["Ga", 0.1675, 0.6661, 0.0546], ["Ga", 0.3345, 0.0011, 0.0554], ["Ga", 0.1689, 0.1669, 0.0538], ["Ga", 0.3319, 0.5001, 0.0545], ["Ga", 0.4989, 0.8302, 0.0549], ["Ga", 0.4983, 0.3327, 0.0546], ["Ga", 0.6653, 0.6656, 0.056], ["Ga", 0.8338, 0.0007, 0.0553], ["Ga", 0.6678, 0.1677, 0.0552], ["Ga", 0.8343, 0.4991, 0.0552], ["Ga", 0.0019, 0.835, 0.0549], ["Ga", 0.0, 0.3347, 0.0545], ["N", 0.0, 0.5, 0.0683], ["N", 0.1667, 0.8333, 0.0683], ["N", 0.0, 0.0, 0.0683], ["N", 0.1667, 0.3333, 0.0683], ["N", 0.3333, 0.6667, 0.0683], ["N", 0.3333, 0.1667, 0.0683], ["N", 0.5, 0.5, 0.0683], ["N", 0.6667, 0.8333, 0.0683], ["N", 0.5, 0.0, 0.0683], ["N", 0.6667, 0.3333, 0.0683], ["N", 0.8333, 0.6667, 0.0683], ["N", 0.8333, 0.1667, 0.0683], ["Ga", 0.0, 0.5, 0.1095], ["Ga", 0.1667, 0.8333, 0.1095], ["Ga", 0.0, 0.0, 0.1095], ["Ga", 0.1667, 0.3333, 0.1095], ["Ga", 0.3333, 0.6667, 0.1095], ["Ga", 0.3333, 0.1667, 0.1095], ["Ga", 0.5, 0.5, 0.1095], ["Ga", 0.6667, 0.8333, 0.1095], ["Ga", 0.5, 0.0, 0.1095], ["Ga", 0.6667, 0.3333, 0.1095], ["Ga", 0.8333, 0.6667, 0.1095], ["Ga", 0.8333, 0.1667, 0.1095], ["N", 0.1667, 0.6667, 0.123], ["N", 0.3333, 1.0, 0.123], ["N", 0.1667, 0.1667, 0.123], ["N", 0.3333, 0.5, 0.123], ["N", 0.5, 0.8333, 0.123], ["N", 0.5, 0.3333, 0.123], ["N", 0.6667, 0.6667, 0.123], ["N", 0.8333, 1.0, 0.123], ["N", 0.6667, 0.1667, 0.123], ["N", 0.8333, 0.5, 0.123], ["N", 0.0, 0.8333, 0.123], ["N", 1.0, 0.3333, 0.123], ["Ga", 0.1667, 0.6667, 0.1643], ["Ga", 0.3333, 1.0, 0.1643], ["Ga", 0.1667, 0.1667, 0.1643], ["Ga", 0.3333, 0.5, 0.1643], ["Ga", 0.5, 0.8333, 0.1643], ["Ga", 0.5, 0.3333, 0.1643], ["Ga", 0.6667, 0.6667, 0.1643], ["Ga", 0.8333, 1.0, 0.1643], ["Ga", 0.6667, 0.1667, 0.1643], ["Ga", 0.8333, 0.5, 0.1643], ["Ga", 0.0, 0.8333, 0.1643], ["Ga", 1.0, 0.3333, 0.1643], ["N", 0.0, 0.5, 0.1778], ["N", 0.1667, 0.8333, 0.1778], ["N", 0.0, 0.0, 0.1778], ["N", 0.1667, 0.3333, 0.1778], ["N", 0.3333, 0.6667, 0.1778], ["N", 0.3333, 0.1667, 0.1778], ["N", 0.5, 0.5, 0.1778], ["N", 0.6667, 0.8333, 0.1778], ["N", 0.5, 0.0, 0.1778], ["N", 0.6667, 0.3333, 0.1778], ["N", 0.8333, 0.6667, 0.1778], ["N", 0.8333, 0.1667, 0.1778], ["Ga", 0.0, 0.5, 0.2191], ["Ga", 0.1667, 0.8333, 0.2191], ["Ga", 0.0, 0.0, 0.2191], ["Ga", 0.1667, 0.3333, 0.2191], ["Ga", 0.3333, 0.6667, 0.2191], ["Ga", 0.3333, 0.1667, 0.2191], ["Ga", 0.5, 0.5, 0.2191], ["Ga", 0.6667, 0.8333, 0.2191], ["Ga", 0.5, 0.0, 0.2191], ["Ga", 0.6667, 0.3333, 0.2191], ["Ga", 0.8333, 0.6667, 0.2191], ["Ga", 0.8333, 0.1667, 0.2191], ["N", 0.1667, 0.6667, 0.2326], ["N", 0.3333, 1.0, 0.2326], ["N", 0.1667, 0.1667, 0.2326], ["N", 0.3333, 0.5, 0.2326], ["N", 0.5, 0.8333, 0.2326], ["N", 0.5, 0.3333, 0.2326], ["N", 0.6667, 0.6667, 0.2326], ["N", 0.8333, 1.0, 0.2326], ["N", 0.6667, 0.1667, 0.2326], ["N", 0.8333, 0.5, 0.2326], ["N", 0.0, 0.8333, 0.2326], ["N", 1.0, 0.3333, 0.2326], ["H", 0.3333, 1.0, 0.2541], ["H", 0.1667, 0.1667, 0.2541], ["H", 0.3333, 0.5, 0.2541], ["H", 0.5, 0.8333, 0.2541], ["H", 0.6667, 0.6667, 0.2541], ["H", 0.6667, 0.1667, 0.2541], ["H", 0.8333, 0.5, 0.2541], ["H", 0.0, 0.8333, 0.2541], ["H", 1.0, 0.3333, 0.2541], ["N", 0.9094, 0.9966, 0.7431], ["N", 0.1119, 0.9926, 0.7108], ["O", 0.335, 0.5432, 0.7381], ["O", 0.0909, 0.7209, 0.9077], ["Al", 0.3134, 0.5016, 0.8134], ["Al", 0.2606, 0.9226, 0.8937], ["Al", 0.0305, 0.9291, 0.8399], ["N", 0.7217, 0.3177, 0.82], ["P", 0.5557, 0.2184, 0.8193], ["P", 0.3537, 0.9112, 0.6512], ["Al", 0.3405, 0.8926, 0.8292], ["O", 0.555, 0.411, 0.673], ["Al", 0.7363, 0.5376, 0.7401], ["Al", 0.7586, 0.8699, 0.815], ["Al", 0.0659, 0.978, 0.7489], ["N", 0.9874, 0.0498, 0.8596], ["O", 0.9058, 0.8569, 0.8137], ["P", 0.9183, 0.1204, 0.8405], ["N", 0.8346, 0.1458, 0.9594], ["O", 0.7301, 0.3135, 0.6731], ["Al", 0.099, 0.118, 0.8905], ["O", 0.6831, 0.8922, 0.6304], ["N", 0.8391, 0.164, 0.636], ["Al", 0.203, 0.1814, 0.6415], ["Al", 0.7931, 0.5025, 0.8077], ["P", 0.5579, 0.2583, 0.941], ["P", 0.9902, 0.1619, 0.9489], ["N", 0.2795, 0.2444, 0.8785], ["O", 0.7603, 0.3784, 0.8794], ["O", 0.6179, 0.608, 0.74], ["P", 0.0694, 0.7185, 0.7381], ["O", 0.6445, 0.3705, 0.9636], ["O", 0.9716, 0.5755, 0.7998], ["Al", 0.1581, 0.6843, 0.9434], ["O", 0.3407, 0.4728, 0.9187], ["O", 0.1666, 0.1947, 0.6746], ["P", 0.6813, 0.0866, 0.9435], ["O", 0.0091, 0.1619, 0.9171], ["O", 0.0625, 0.4025, 0.6645], ["O", 0.385, 0.0816, 0.8788], ["P", 0.1961, 0.4452, 0.6483], ["Al", 0.6191, 0.6252, 0.7776], ["O", 0.5579, 0.5017, 0.8771], ["N", 0.1944, 0.5364, 0.7945], ["P", 0.4783, 0.7339, 0.8476], ["Al", 0.8827, 0.3391, 0.6529], ["O", 0.4915, 0.5413, 0.8029], ["Al", 0.6496, 0.419, 0.8637], ["O", 0.6656, 0.3949, 0.7173], ["O", 0.1051, 0.2985, 0.962], ["N", 0.3799, 0.9094, 0.919], ["O", 0.7239, 0.5423, 0.7776], ["N", 0.5384, 0.9809, 0.9634], ["Al", 0.718, 0.8191, 0.9325], ["O", 0.6282, 0.749, 0.8397], ["N", 0.2355, 0.0595, 0.8341], ["O", 0.2505, 0.3217, 0.8024], ["O", 0.5387, 0.6707, 0.6864], ["O", 0.1699, 0.3189, 0.6272], ["P", 0.9524, 0.8819, 0.6467], ["P", 0.7783, 0.0123, 0.6508], ["Al", 0.4161, 0.3906, 0.8988], ["N", 0.9186, 0.4928, 0.6315], ["P", 0.4003, 0.5827, 0.9423], ["O", 0.4783, 0.0211, 0.6339], ["O", 0.2965, 0.9772, 0.6737], ["O", 0.8081, 0.565, 0.68], ["N", 0.4116, 0.1299, 0.9572], ["O", 0.7376, 0.8176, 0.9676], ["O", 0.7773, 0.1139, 0.7491], ["O", 0.3528, 0.2047, 0.6272], ["N", 0.1533, 0.1093, 0.7762], ["O", 0.4963, 0.0605, 0.8244], ["Al", 0.7182, 0.9251, 0.7497], ["O", 0.6828, 0.975, 0.9214], ["N", 0.9857, 0.1735, 0.8099], ["Al", 0.9187, 0.6368, 0.6509], ["O", 0.474, 0.2255, 0.7925], ["O", 0.3137, 0.467, 0.6675], ["N", 0.2976, 0.6285, 0.9559], ["O", 0.2077, 0.7814, 0.8045], ["N", 0.0602, 0.2824, 0.7591], ["Al", 0.4947, 0.5279, 0.6622], ["O", 0.8257, 0.7887, 0.9124], ["P", 0.9295, 0.1537, 0.7406], ["N", 0.3833, 0.5695, 0.8486], ["P", 0.1459, 0.8935, 0.6927], ["O", 0.081, 0.833, 0.7586], ["O", 0.505, 0.816, 0.8749], ["O", 0.5738, 0.8326, 0.7257], ["P", 0.0991, 0.2132, 0.7872], ["N", 0.1559, 0.7749, 0.7095], ["O", 0.2357, 0.5685, 0.6281], ["Al", 0.2973, 0.1729, 0.8011], ["O", 0.4029, 0.826, 0.6687], ["N", 0.1237, 0.628, 0.7556], ["O", 0.6774, 0.8109, 0.7804], ["O", 0.2356, 0.8227, 0.63], ["O", 0.9914, 0.7799, 0.8634], ["N", 0.4882, 0.2788, 0.8441], ["Al", 0.0262, 0.0851, 0.6939], ["N", 0.6494, 0.1943, 0.9288], ["Al", 0.5043, 0.8569, 0.9093], ["P", 0.6869, 0.4159, 0.6852], ["P", 0.1257, 0.6338, 0.791], ["O", 0.5254, 0.5682, 0.6275], ["O", 0.0623, 0.0096, 0.6262], ["O", 0.4797, 0.54, 0.9629], ["P", 0.3399, 0.1644, 0.8594], ["O", 0.5107, 0.3278, 0.9194], ["O", 0.0019, 0.0386, 0.9611], ["O", 0.7648, 0.0114, 0.8324], ["O", 0.1269, 0.9743, 0.9024], ["O", 0.9127, 0.2356, 0.8575], ["Al", 0.5542, 0.5591, 0.8407], ["N", 0.0333, 0.8242, 0.6664], ["O", 0.9109, 0.6275, 0.7323], ["P", 0.386, 0.9685, 0.9505], ["O", 0.0102, 0.5652, 0.9616], ["N", 0.8887, 0.9644, 0.6649], ["O", 0.2501, 0.8207, 0.8623], ["Al", 0.5493, 0.8397, 0.6873], ["O", 0.4418, 0.8071, 0.8249], ["O", 0.7107, 0.5475, 0.835], ["N", 0.2386, 0.8545, 0.9634], ["O", 0.5256, 0.7196, 0.9263], ["O", 0.0112, 0.5198, 0.8529], ["O", 0.9651, 0.1963, 0.7093], ["Al", 0.8585, 0.3581, 0.8535], ["Al", 0.0769, 0.6779, 0.8673], ["Al", 0.9767, 0.8049, 0.9003], ["O", 0.6888, 0.0002, 0.6768], ["Al", 0.4949, 0.6409, 0.7233], ["Al", 0.1806, 0.4898, 0.7556], ["N", 0.8578, 0.7422, 0.6294]]}, "structure_after_r2scan": {"lattice_angstrom": [[9.567, 5.524, 0.0], [-9.567, 5.524, 0.0], [0.0, 0.0, 47.416]], "sites_fractional": [["Ga", 0.9883, 0.5007, 0.5945], ["Ga", 0.1753, 0.8346, 0.5913], ["Ga", 0.0075, 0.0012, 0.5875], ["Ga", 0.1636, 0.3339, 0.5879], ["Ga", 0.3178, 0.6516, 0.5928], ["Ga", 0.3429, 0.1753, 0.5909], ["Ga", 0.5022, 0.5048, 0.5923], ["Ga", 0.6629, 0.832, 0.5922], ["Ga", 0.497, 0.0034, 0.5948], ["Ga", 0.6881, 0.3519, 0.5927], ["Ga", 0.8343, 0.6803, 0.5895], ["Ga", 0.8335, 0.1619, 0.5952], ["N", 0.1595, 0.6619, 0.5784], ["N", 0.3366, 0.0041, 0.5783], ["N", 0.1705, 0.1705, 0.5765], ["N", 0.3326, 0.4982, 0.5771], ["N", 0.4905, 0.83, 0.5813], ["N", 0.5135, 0.3424, 0.5792], ["N", 0.6645, 0.6723, 0.5769], ["N", 0.8353, 0.9995, 0.5788], ["N", 0.6682, 0.1697, 0.5813], ["N", 0.8362, 0.5152, 0.5756], ["N", 0.0107, 0.8372, 0.5767], ["N", 0.9926, 0.3333, 0.5794], ["Ga", 0.1647, 0.6651, 0.5374], ["Ga", 0.3338, 0.0003, 0.5372], ["Ga", 0.1678, 0.1674, 0.5359], ["Ga", 0.3342, 0.5007, 0.5366], ["Ga", 0.4978, 0.8326, 0.5384], ["Ga", 0.5032, 0.3358, 0.5377], ["Ga", 0.6662, 0.6672, 0.5366], ["Ga", 0.8329, 0.0004, 0.5372], ["Ga", 0.6666, 0.1672, 0.5384], ["Ga", 0.8338, 0.5017, 0.5361], ["Ga", 0.0016, 0.8327, 0.5361], ["Ga", 0.9975, 0.3336, 0.5377], ["N", 0.0, 0.5, 0.5235], ["N", 0.1667, 0.8333, 0.5235], ["N", 0.0, 0.0, 0.5235], ["N", 0.1667, 0.3333, 0.5235], ["N", 0.3333, 0.6667, 0.5235], ["N", 0.3333, 0.1667, 0.5235], ["N", 0.5, 0.5, 0.5235], ["N", 0.6667, 0.8333, 0.5235], ["N", 0.5, 0.0, 0.5235], ["N", 0.6667, 0.3333, 0.5235], ["N", 0.8333, 0.6667, 0.5235], ["N", 0.8333, 0.1667, 0.5235], ["Ga", 0.0, 0.5, 0.4822], ["Ga", 0.1667, 0.8333, 0.4822], ["Ga", 0.0, 0.0, 0.4822], ["Ga", 0.1667, 0.3333, 0.4822], ["Ga", 0.3333, 0.6667, 0.4822], ["Ga", 0.3333, 0.1667, 0.4822], ["Ga", 0.5, 0.5, 0.4822], ["Ga", 0.6667, 0.8333, 0.4822], ["Ga", 0.5, 0.0, 0.4822], ["Ga", 0.6667, 0.3333, 0.4822], ["Ga", 0.8333, 0.6667, 0.4822], ["Ga", 0.8333, 0.1667, 0.4822], ["N", 0.1667, 0.6667, 0.4687], ["N", 0.3333, 1.0, 0.4687], ["N", 0.1667, 0.1667, 0.4687], ["N", 0.3333, 0.5, 0.4687], ["N", 0.5, 0.8333, 0.4687], ["N", 0.5, 0.3333, 0.4687], ["N", 0.6667, 0.6667, 0.4687], ["N", 0.8333, 1.0, 0.4687], ["N", 0.6667, 0.1667, 0.4687], ["N", 0.8333, 0.5, 0.4687], ["N", 0.0, 0.8333, 0.4687], ["N", 1.0, 0.3333, 0.4687], ["Ga", 0.1667, 0.6667, 0.4274], ["Ga", 0.3333, 1.0, 0.4274], ["Ga", 0.1667, 0.1667, 0.4274], ["Ga", 0.3333, 0.5, 0.4274], ["Ga", 0.5, 0.8333, 0.4274], ["Ga", 0.5, 0.3333, 0.4274], ["Ga", 0.6667, 0.6667, 0.4274], ["Ga", 0.8333, 1.0, 0.4274], ["Ga", 0.6667, 0.1667, 0.4274], ["Ga", 0.8333, 0.5, 0.4274], ["Ga", 0.0, 0.8333, 0.4274], ["Ga", 1.0, 0.3333, 0.4274], ["N", 0.0, 0.5, 0.4139], ["N", 0.1667, 0.8333, 0.4139], ["N", 0.0, 0.0, 0.4139], ["N", 0.1667, 0.3333, 0.4139], ["N", 0.3333, 0.6667, 0.4139], ["N", 0.3333, 0.1667, 0.4139], ["N", 0.5, 0.5, 0.4139], ["N", 0.6667, 0.8333, 0.4139], ["N", 0.5, 0.0, 0.4139], ["N", 0.6667, 0.3333, 0.4139], ["N", 0.8333, 0.6667, 0.4139], ["N", 0.8333, 0.1667, 0.4139], ["Ga", 0.0, 0.5, 0.3726], ["Ga", 0.1667, 0.8333, 0.3726], ["Ga", 0.0, 0.0, 0.3726], ["Ga", 0.1667, 0.3333, 0.3726], ["Ga", 0.3333, 0.6667, 0.3726], ["Ga", 0.3333, 0.1667, 0.3726], ["Ga", 0.5, 0.5, 0.3726], ["Ga", 0.6667, 0.8333, 0.3726], ["Ga", 0.5, 0.0, 0.3726], ["Ga", 0.6667, 0.3333, 0.3726], ["Ga", 0.8333, 0.6667, 0.3726], ["Ga", 0.8333, 0.1667, 0.3726], ["N", 0.1667, 0.6667, 0.3591], ["N", 0.3333, 1.0, 0.3591], ["N", 0.1667, 0.1667, 0.3591], ["N", 0.3333, 0.5, 0.3591], ["N", 0.5, 0.8333, 0.3591], ["N", 0.5, 0.3333, 0.3591], ["N", 0.6667, 0.6667, 0.3591], ["N", 0.8333, 1.0, 0.3591], ["N", 0.6667, 0.1667, 0.3591], ["N", 0.8333, 0.5, 0.3591], ["N", 0.0, 0.8333, 0.3591], ["N", 1.0, 0.3333, 0.3591], ["H", 0.3333, 1.0, 0.3376], ["H", 0.1667, 0.1667, 0.3376], ["H", 0.3333, 0.5, 0.3376], ["H", 0.5, 0.8333, 0.3376], ["H", 0.6667, 0.6667, 0.3376], ["H", 0.6667, 0.1667, 0.3376], ["H", 0.8333, 0.5, 0.3376], ["H", 0.0, 0.8333, 0.3376], ["H", 1.0, 0.3333, 0.3376], ["Ga", 0.0022, 0.5069, 0.9977], ["Ga", 0.1761, 0.8339, 0.0004], ["Ga", 0.9971, 0.9997, 0.9997], ["Ga", 0.1608, 0.3274, 0.9999], ["Ga", 0.3264, 0.6595, 0.9968], ["Ga", 0.3441, 0.158, 0.9968], ["Ga", 0.4943, 0.4988, 0.0008], ["Ga", 0.6703, 0.8297, 0.001], ["Ga", 0.5092, 0.9946, 0.0028], ["Ga", 0.6654, 0.3363, 0.0008], ["Ga", 0.8313, 0.6667, 0.004], ["Ga", 0.8344, 0.1673, 0.0002], ["N", 0.1691, 0.6655, 0.0142], ["N", 0.3421, 0.9999, 0.0149], ["N", 0.1735, 0.163, 0.0115], ["N", 0.3257, 0.4944, 0.0132], ["N", 0.4987, 0.821, 0.0136], ["N", 0.4952, 0.3314, 0.0129], ["N", 0.6631, 0.6586, 0.0152], ["N", 0.8346, 0.002, 0.0148], ["N", 0.6704, 0.1708, 0.0136], ["N", 0.8331, 0.5004, 0.0134], ["N", 0.0027, 0.8339, 0.0118], ["N", 0.998, 0.3363, 0.0129], ["Ga", 0.1677, 0.6661, 0.0545], ["Ga", 0.3344, 0.0009, 0.0551], ["Ga", 0.169, 0.1668, 0.0536], ["Ga", 0.3316, 0.4999, 0.0543], ["Ga", 0.4987, 0.83, 0.0546], ["Ga", 0.498, 0.3325, 0.0543], ["Ga", 0.6654, 0.6655, 0.0558], ["Ga", 0.8336, 0.0007, 0.0551], ["Ga", 0.6677, 0.1675, 0.0549], ["Ga", 0.8341, 0.4994, 0.0549], ["Ga", 0.0015, 0.8346, 0.0546], ["Ga", 0.9997, 0.3344, 0.0542], ["N", 0.0, 0.5, 0.0683], ["N", 0.1667, 0.8333, 0.0683], ["N", 0.0, 0.0, 0.0683], ["N", 0.1667, 0.3333, 0.0683], ["N", 0.3333, 0.6667, 0.0683], ["N", 0.3333, 0.1667, 0.0683], ["N", 0.5, 0.5, 0.0683], ["N", 0.6667, 0.8333, 0.0683], ["N", 0.5, 0.0, 0.0683], ["N", 0.6667, 0.3333, 0.0683], ["N", 0.8333, 0.6667, 0.0683], ["N", 0.8333, 0.1667, 0.0683], ["Ga", 0.0, 0.5, 0.1095], ["Ga", 0.1667, 0.8333, 0.1095], ["Ga", 0.0, 0.0, 0.1095], ["Ga", 0.1667, 0.3333, 0.1095], ["Ga", 0.3333, 0.6667, 0.1095], ["Ga", 0.3333, 0.1667, 0.1095], ["Ga", 0.5, 0.5, 0.1095], ["Ga", 0.6667, 0.8333, 0.1095], ["Ga", 0.5, 0.0, 0.1095], ["Ga", 0.6667, 0.3333, 0.1095], ["Ga", 0.8333, 0.6667, 0.1095], ["Ga", 0.8333, 0.1667, 0.1095], ["N", 0.1667, 0.6667, 0.123], ["N", 0.3333, 1.0, 0.123], ["N", 0.1667, 0.1667, 0.123], ["N", 0.3333, 0.5, 0.123], ["N", 0.5, 0.8333, 0.123], ["N", 0.5, 0.3333, 0.123], ["N", 0.6667, 0.6667, 0.123], ["N", 0.8333, 1.0, 0.123], ["N", 0.6667, 0.1667, 0.123], ["N", 0.8333, 0.5, 0.123], ["N", 0.0, 0.8333, 0.123], ["N", 1.0, 0.3333, 0.123], ["Ga", 0.1667, 0.6667, 0.1643], ["Ga", 0.3333, 1.0, 0.1643], ["Ga", 0.1667, 0.1667, 0.1643], ["Ga", 0.3333, 0.5, 0.1643], ["Ga", 0.5, 0.8333, 0.1643], ["Ga", 0.5, 0.3333, 0.1643], ["Ga", 0.6667, 0.6667, 0.1643], ["Ga", 0.8333, 1.0, 0.1643], ["Ga", 0.6667, 0.1667, 0.1643], ["Ga", 0.8333, 0.5, 0.1643], ["Ga", 0.0, 0.8333, 0.1643], ["Ga", 1.0, 0.3333, 0.1643], ["N", 0.0, 0.5, 0.1778], ["N", 0.1667, 0.8333, 0.1778], ["N", 0.0, 0.0, 0.1778], ["N", 0.1667, 0.3333, 0.1778], ["N", 0.3333, 0.6667, 0.1778], ["N", 0.3333, 0.1667, 0.1778], ["N", 0.5, 0.5, 0.1778], ["N", 0.6667, 0.8333, 0.1778], ["N", 0.5, 0.0, 0.1778], ["N", 0.6667, 0.3333, 0.1778], ["N", 0.8333, 0.6667, 0.1778], ["N", 0.8333, 0.1667, 0.1778], ["Ga", 0.0, 0.5, 0.2191], ["Ga", 0.1667, 0.8333, 0.2191], ["Ga", 0.0, 0.0, 0.2191], ["Ga", 0.1667, 0.3333, 0.2191], ["Ga", 0.3333, 0.6667, 0.2191], ["Ga", 0.3333, 0.1667, 0.2191], ["Ga", 0.5, 0.5, 0.2191], ["Ga", 0.6667, 0.8333, 0.2191], ["Ga", 0.5, 0.0, 0.2191], ["Ga", 0.6667, 0.3333, 0.2191], ["Ga", 0.8333, 0.6667, 0.2191], ["Ga", 0.8333, 0.1667, 0.2191], ["N", 0.1667, 0.6667, 0.2326], ["N", 0.3333, 1.0, 0.2326], ["N", 0.1667, 0.1667, 0.2326], ["N", 0.3333, 0.5, 0.2326], ["N", 0.5, 0.8333, 0.2326], ["N", 0.5, 0.3333, 0.2326], ["N", 0.6667, 0.6667, 0.2326], ["N", 0.8333, 1.0, 0.2326], ["N", 0.6667, 0.1667, 0.2326], ["N", 0.8333, 0.5, 0.2326], ["N", 0.0, 0.8333, 0.2326], ["N", 1.0, 0.3333, 0.2326], ["H", 0.3333, 1.0, 0.2541], ["H", 0.1667, 0.1667, 0.2541], ["H", 0.3333, 0.5, 0.2541], ["H", 0.5, 0.8333, 0.2541], ["H", 0.6667, 0.6667, 0.2541], ["H", 0.6667, 0.1667, 0.2541], ["H", 0.8333, 0.5, 0.2541], ["H", 0.0, 0.8333, 0.2541], ["H", 1.0, 0.3333, 0.2541], ["N", 0.8962, 0.9783, 0.7433], ["N", 0.0926, 0.9676, 0.7102], ["O", 0.3254, 0.5223, 0.7384], ["O", 0.0883, 0.7132, 0.9077], ["Al", 0.3083, 0.4825, 0.8125], ["Al", 0.2537, 0.9108, 0.8932], ["Al", 0.0239, 0.9166, 0.8395], ["N", 0.7142, 0.3003, 0.8197], ["P", 0.5477, 0.2006, 0.819], ["P", 0.3408, 0.8961, 0.6512], ["Al", 0.3331, 0.8755, 0.8285], ["O", 0.5195, 0.3861, 0.6732], ["Al", 0.7216, 0.5128, 0.7396], ["Al", 0.7506, 0.8532, 0.815], ["Al", 0.0486, 0.9531, 0.7487], ["N", 0.9778, 0.0334, 0.8599], ["O", 0.8986, 0.8417, 0.8135], ["P", 0.912, 0.1062, 0.8402], ["N", 0.832, 0.1405, 0.9589], ["O", 0.6957, 0.2896, 0.672], ["Al", 0.0936, 0.1074, 0.8899], ["O", 0.6712, 0.8733, 0.6303], ["N", 0.8191, 0.144, 0.636], ["Al", 0.1898, 0.1685, 0.6425], ["Al", 0.7863, 0.4846, 0.8071], ["P", 0.555, 0.2529, 0.9409], ["P", 0.9882, 0.1563, 0.9486], ["N", 0.2738, 0.2331, 0.878], ["O", 0.7507, 0.3609, 0.879], ["O", 0.6123, 0.5937, 0.7397], ["P", 0.048, 0.6864, 0.7372], ["O", 0.6431, 0.3656, 0.9633], ["O", 0.9658, 0.5582, 0.8005], ["Al", 0.155, 0.6779, 0.943], ["O", 0.3398, 0.4662, 0.9184], ["O", 0.1537, 0.1819, 0.6756], ["P", 0.678, 0.0804, 0.943], ["O", 0.0074, 0.1551, 0.917], ["O", 0.0313, 0.389, 0.6624], ["O", 0.3769, 0.0698, 0.8786], ["P", 0.1677, 0.4286, 0.6474], ["Al", 0.6155, 0.6095, 0.7774], ["O", 0.5534, 0.4875, 0.8763], ["N", 0.1887, 0.5204, 0.7945], ["P", 0.4685, 0.7151, 0.8472], ["Al", 0.8476, 0.3119, 0.6523], ["O", 0.4872, 0.5253, 0.8024], ["Al", 0.643, 0.4033, 0.8628], ["O", 0.6364, 0.3704, 0.7167], ["O", 0.1022, 0.2932, 0.9618], ["N", 0.3768, 0.902, 0.9186], ["O", 0.7171, 0.5232, 0.7768], ["N", 0.5367, 0.9761, 0.9632], ["Al", 0.7133, 0.8115, 0.9325], ["O", 0.6208, 0.7341, 0.84], ["N", 0.2274, 0.0458, 0.8337], ["O", 0.2477, 0.3048, 0.7999], ["O", 0.5188, 0.6512, 0.6868], ["O", 0.1485, 0.3009, 0.6276], ["P", 0.9398, 0.8653, 0.6464], ["P", 0.7633, 0.9928, 0.6508], ["Al", 0.4105, 0.3803, 0.8979], ["N", 0.8672, 0.4559, 0.6282], ["P", 0.3973, 0.575, 0.942], ["O", 0.4656, 0.0097, 0.6345], ["O", 0.2758, 0.9552, 0.6734], ["O", 0.7723, 0.5411, 0.6784], ["N", 0.4104, 0.1244, 0.9574], ["O", 0.7344, 0.8131, 0.9676], ["O", 0.7659, 0.0976, 0.7498], ["O", 0.3405, 0.1967, 0.628], ["N", 0.1423, 0.0864, 0.7756], ["O", 0.4887, 0.0431, 0.8245], ["Al", 0.7061, 0.909, 0.7504], ["O", 0.6787, 0.9684, 0.9209], ["N", 0.9872, 0.1636, 0.8105], ["Al", 0.883, 0.6115, 0.6496], ["O", 0.4662, 0.2051, 0.792], ["O", 0.2858, 0.4595, 0.6672], ["N", 0.2936, 0.62, 0.9558], ["O", 0.2014, 0.7666, 0.8034], ["N", 0.0514, 0.2628, 0.7587], ["Al", 0.4657, 0.5088, 0.6625], ["O", 0.821, 0.7769, 0.9135], ["P", 0.9174, 0.1356, 0.7409], ["N", 0.3761, 0.5508, 0.8479], ["P", 0.1249, 0.8669, 0.6924], ["O", 0.0432, 0.7955, 0.7569], ["O", 0.4921, 0.7954, 0.8748], ["O", 0.5622, 0.8151, 0.7262], ["P", 0.0925, 0.1943, 0.7866], ["N", 0.1365, 0.7493, 0.7089], ["O", 0.2026, 0.5461, 0.6258], ["Al", 0.289, 0.1537, 0.8], ["O", 0.3897, 0.8104, 0.6685], ["N", 0.1131, 0.6079, 0.7555], ["O", 0.6684, 0.7937, 0.7806], ["O", 0.2262, 0.8084, 0.6293], ["O", 0.9855, 0.7678, 0.8635], ["N", 0.4811, 0.2637, 0.8434], ["Al", 0.0127, 0.0672, 0.6943], ["N", 0.6461, 0.1887, 0.9287], ["Al", 0.5006, 0.8491, 0.9083], ["P", 0.6526, 0.3915, 0.6846], ["P", 0.1186, 0.6165, 0.7908], ["O", 0.5031, 0.5531, 0.6281], ["O", 0.054, 0.995, 0.6268], ["O", 0.4763, 0.5322, 0.9627], ["P", 0.3325, 0.1514, 0.8587], ["O", 0.5049, 0.3203, 0.9196], ["O", 0.9998, 0.0338, 0.9612], ["O", 0.76, 0.9982, 0.8312], ["O", 0.1213, 0.9642, 0.9024], ["O", 0.9035, 0.2191, 0.8574], ["Al", 0.5489, 0.5441, 0.8401], ["N", 0.0122, 0.7975, 0.6658], ["O", 0.8936, 0.5802, 0.73], ["P", 0.3841, 0.9626, 0.9499], ["O", 0.0075, 0.5651, 0.962], ["N", 0.877, 0.9487, 0.6645], ["O", 0.2434, 0.8077, 0.8619], ["Al", 0.5329, 0.8214, 0.6882], ["O", 0.4334, 0.7894, 0.8246], ["O", 0.7049, 0.5323, 0.8342], ["N", 0.2377, 0.8488, 0.9632], ["O", 0.5218, 0.7134, 0.9265], ["O", 0.0049, 0.5052, 0.854], ["O", 0.9485, 0.1761, 0.7093], ["Al", 0.8522, 0.3433, 0.8536], ["Al", 0.0703, 0.6654, 0.8673], ["Al", 0.9711, 0.7958, 0.9002], ["O", 0.6736, 0.9792, 0.6767], ["Al", 0.4849, 0.6236, 0.7241], ["Al", 0.171, 0.4699, 0.7559], ["N", 0.8439, 0.7297, 0.6279]]}, "definitions": "The barrier for holes is the channel's valence edge less the insulator's, and that for electrons is the insulator's conduction edge less the channel's. By our own rule, the glass's valence edge passes over one filled level for every 20 anions, which in oxides usually puts it 0.2 to 0.7 eV under the highest, and with nitrogen can put it further. Its conduction edge passes over up to as many empty levels that are spread over fewer than ten atoms.", "run_times": ["r²SCAN and HSE06 on the channel's crystal (4 atoms): 11 s on 16 vCPUs (Intel Xeon).", "melt, quench and vibrations of the glass with PET-MAD, 6 runs (119 atoms): 1,850 to 2,402 s each on 4 vCPUs (AMD EPYC).", "r²SCAN relaxation of the glass in the DFT code, with no result: 1,349 s on 16 vCPUs (Intel Xeon).", "r²SCAN relaxation of the glass in the DFT code, 5 runs (119 atoms): 199 to 255 s each on 16 vCPUs (AMD EPYC, Intel Xeon).", "levels of the glass in the DFT code, once with HSE06 and twice with dielectric-dependent PBE0, 5 runs (119 atoms): 127 to 495 s each on 16 vCPUs (AMD EPYC, Intel Xeon).", "melt and quench of the insulator on the channel with PET-MAD, 10 runs (303 atoms): 681 to 2,543 s each on 16 vCPUs (AMD EPYC, Intel Xeon).", "r²SCAN relaxation of the stack in the DFT code, 10 runs (393 atoms): 301 to 726 s each on 16 vCPUs (AMD EPYC, Intel Xeon)."]}